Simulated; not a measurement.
{"formula": "Ba2ZrS4", "space_group": "I4/mmm", "property": "self-trapping of a carrier as a small polaron", "of": {"carrier": "electron"}, "method": {"name": "r²SCAN+rVV10 supercell at one k-point, searched from several distortions in PBEsol, with the carrier's self-interaction avoided by taking its energy from an orbital of the distorted, neutral cell and its forces from a run with a twentieth of it", "program": "VASP 6.6.1, with our DFT code for the permittivities", "known_error": "In 34 cases in oxides and halides, of which only three were free holes, it agreed with measurement on whether a carrier traps itself."}, "notes": ["A starting distortion around a single atom was calculated for Zr, and for no other element."], "caution": "Some of these results are doubtful; see the notes after them.", "values": {"trapping_energy_eV": 0.0}, "structure": {"cell": {"a": 4.959, "c": 15.761}, "sites": [["Ba", "4e", 0, 0, 0.3582], ["Zr", "2a", 0, 0, 0], ["S", "4c", 0, 0.5, 0], ["S", "4e", 0, 0, 0.1636]], "relaxed_in": "r²SCAN+rVV10", "starting_structure": "a calculated one from the Materials Project"}, "ground_state": {"method": "r²SCAN+rVV10", "program": "our DFT code", "energy_above_hull_meV_per_atom": 0, "magnetic_order": "none"}, "notes_on_the_results": {"notes": ["The perfect crystal gains by a distortion that a defect or a carrier set off in another calculation, so it is probably unstable at 0 K, and these numbers are for the undistorted form.", "The supercell has 56 atoms, and its images lie 9.9 Å apart. In that cell, at one mean-value k-point, away from Γ, VASP relaxed one starting distortion with PBEsol, in which it never bound the electron, and then that one with r²SCAN+rVV10. In r²SCAN+rVV10, at that k-point, the undistorted cell's lowest empty orbital is 85% on Zr and 11% on S, counting only what lies within spheres about the atoms, which would miss much of it if it is s-like.", "No self-trapped electron was found. From the likeliest starting structure it spread too far to count as localised in both functionals, even when the forces that it exerts on the atoms were artificially increased. So the trapping energy is given as 0. A large polaron, wider than the cell, isn't ruled out.", "The remaining notes are on the crystal's structure and ground state.", "At its size, the gap in r²SCAN+rVV10 is typically 20 to 40% too narrow, by our tests, and can be under half the real one."]}, "run_times": {"this_property": ["Our DFT code, r²SCAN single point, 2 runs (7 atoms): 6 s (75 k-points) and 11 s (243 k-points) on 4 vCPUs (AMD EPYC).", "Our DFT code, r²SCAN single point with band energies, 2 runs (7 atoms, 147 k-points): 9 s (bands at 7 k-points) and 12 s (bands at 66 k-points) on 4 vCPUs (AMD EPYC).", "Our DFT code, r²SCAN DFPT Γ-point phonons, permittivity and Born charges with their ground state (7 atoms, 147 k-points, 1,176-point k-mesh for the density and further k-points of its own for the field's response): 52 s on 16 vCPUs (AMD EPYC).", "Our DFT code, r²SCAN DFPT Γ-point phonons with their ground state (7 atoms, 512 k-points): 44 s on 16 vCPUs (AMD EPYC).", "pydefect, finite-size charge corrections, 2 runs: 3 to 4 s each on 4 vCPUs (AMD EPYC)."]}}